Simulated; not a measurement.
{"formula": "K2CaCoF6", "space_group": "P2/m", "property": "orbital make-up of the electronic states", "method": {"name": "r²SCAN+U (U = 2.3 eV on Co), with Löwdin's projections of the states", "program": "our DFT code", "known_error": "In our tests on eleven compounds of Cr to Ni, VASP's U, which acts on other orbitals than our DFT code's, gave the d states 1 to 9 points more of the valence edge, in one made the lowest empty state another band's, and moved the d states' centre up by up to 0.4 eV and the anion's p down by up to 0.6 in the five where those were compared, while another choice of orbitals often changes a share by 10 to 60% of itself."}, "notes": ["Our DFT code projects the states on free atoms' orbitals, made orthogonal by Löwdin's method, and our own script averages over energy, so counts and shares are approximate.", "A shell's centre is the mean energy of the middle 80% of its filled states, over all its element's atoms, and its marks are the means around their 10% and 90% points. Its count includes its share of the bonds, so a formally empty shell has one too.", "What a shell has below the lowest energy that is counted, as in the 2s bands of N, O and F, is left out, so its count can be short.", "Energies are from the valence-band top, and states are counted down to −12 eV, or −17 for K 3p. A shell may have gaps between its marks, so its centre is a mean and needn't be a level. Weight in a distant band can pull a mark far out, and the centre too.", "The U lowers the filled states of the shell that it acts on and raises the empty ones, so these figures depend on its size.", "The shares of the highest filled and the lowest empty state are means over any states that are degenerate with them. Those within 0.3 eV can differ, since a flatter band nearby can outweigh that state.", "The rest of the states lies in shells that aren't named, such as most elements' outer s, or in no orbital, as between the atoms. Most metals' empty p shells aren't projected on, so their neighbours' counts and shares take in part of that weight.", "The empty d shell of Ca is projected on for the shares, and not for the counts.", "The d shell of Ca is wide enough to take in part of the neighbours' states, so its weight in the filled states can be too high.", "The remaining notes are on the crystal's structure and ground state.", "In our tests on five chlorides and bromides, the gap in r²SCAN with a U was up to 1.5 eV too narrow. We have tested no fluoride, whose gap may be several eV too narrow.", "r²SCAN+U can choose the wrong magnetic order, or give one to a crystal that really has none.", "With a U, an order of the d orbitals can distort a crystal far more than it really does."], "caution": "The crystal's structure or ground state is in some doubt; see the notes after the results.", "values": {"filled_shells": {"K 3p": {"electrons_per_atom": 6.0, "centre_eV": -12.41, "lower_mark_eV": -12.5, "upper_mark_eV": -12.3}, "Co 3d": {"electrons_per_atom": 7.1, "centre_eV": -2.1, "lower_mark_eV": -5.2, "upper_mark_eV": -0.1}, "F 2p": {"electrons_per_atom": 5.8, "centre_eV": -3.64, "lower_mark_eV": -4.8, "upper_mark_eV": -2.5}}, "shares_within_0.3_eV_of_the_valence_band_top_percent": {"Co 3d": 87, "F 2p": 13}, "shares_within_0.3_eV_of_the_conduction_band_bottom_percent": {"Co 3d": 96, "F 2p": 3, "the rest": 1}, "shares_of_the_highest_filled_state_percent": {"Co 3d": 86, "F 2p": 14}, "shares_of_the_lowest_empty_state_percent": {"Co 3d": 96, "F 2p": 3, "Ca 3d": 1, "the rest": 1}}, "structure": {"cell": {"a": 4.29, "b": 5.966, "c": 5.959, "beta": 90.07}, "sites": [["K", "1a", 0, 0, 0], ["K", "1f", 0, 0.5, 0.5], ["Ca", "1e", 0.5, 0.5, 0], ["Co", "1g", 0.5, 0, 0.5], ["F", "1b", 0, 0.5, 0], ["F", "1c", 0, 0, 0.5], ["F", "4o", 0.4957, 0.2389, 0.738]], "relaxed_in": "r²SCAN+U (U = 2.3 eV on Co)", "starting_structure": "a calculated one, made by putting other elements into a structure from the Materials Project or the Crystallography Open Database and relaxing it with the learned potential PET-OMat"}, "ground_state": {"method": "r²SCAN+U", "program": "our DFT code", "energy_above_hull_meV_per_atom": 32, "magnetic_order": "antiferromagnetic"}, "notes_on_the_results": {"notes": ["The highest energy at which K 3p holds most of the states is −12.28 eV, and the next band begins 6.65 eV above that.", "The remaining notes are on the crystal's structure and ground state.", "The crystal's structure is within 0.1 Å of space group P4/mmm.", "The crystal's relaxation began in space group P4/mmm with 10 atoms in the primitive cell, and didn't keep that symmetry.", "The electrons with a U may settle in several states, and this is the lowest that a search found in this cell."]}, "run_times": {"this_property": ["Our DFT code, r²SCAN+U single point with density of states, 2 runs (20 atoms, 80 k-points, 640-point k-mesh for the density of states, spin-polarised): 73 to 84 s each on 16 vCPUs (Intel Xeon).", "Of these, the runs added for the analysis of the shells (methods run: r²SCAN+U) used 22 vCPU-minutes.", "Of these, the runs added for the analysis of the band edges (methods run: r²SCAN+U) used 19 vCPU-minutes.", "A calculation may also rest on runs that weren't added for it."]}}